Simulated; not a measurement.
{"formula": "FeAlO3", "space_group": "R-3", "property": "refractive index and optical absorption", "method": {"name": "r²SCAN+U by independent particles, moved to HSE06's gap, without excitons, local fields, phonons or spin–orbit coupling", "program": "dft", "known_error": "We have no test on magnets, and in our tests on 54 other crystals with direct gaps over 1.2 eV, it missed the refractive index measured below the gap by 3% on average."}, "notes": ["In a magnet one shift for all transitions is crude, and those within an ion's own shell, which colour many such crystals, are missing.", "The onsets share the error of HSE06's gap. In our tests on 44 magnetic insulators of 3d metals, HSE06 missed the measured gap, mostly an edge of absorption, by 0.7 eV on average, and was usually too wide.", "The remaining notes are on the crystal's structure and ground state.", "In our tests on oxides, the gap in r²SCAN with a U missed measured ones by 0.5 eV on average, and was about as often too wide as too narrow.", "r²SCAN+U can choose the wrong magnetic order, or give one to a crystal that really has none."], "structure": {"cell": {"a": 4.913, "c": 13.465}, "sites": [["Fe", "6c", 0, 0, 0.1404], ["Al", "6c", 0, 0, 0.3476], ["O", "18f", 0.0149, 0.3127, 0.2543]], "relaxed_in": "r²SCAN+U (U = 2.5 eV on Fe)", "starting_structure": "a calculated one from the Materials Project"}, "values": {"refractive_index_at_long_wavelengths": 2.03, "electronic_permittivity": 4.11, "refractive_index_at_589_nm": 2.09, "refractive_index_at_589_nm_by_polarisation": {"across c": 2.11, "along c": 2.07}, "birefringence_at_long_wavelengths": 0.031, "birefringence_at_589_nm": 0.034, "abbe_number": 20, "onset_of_direct_absorption_at_1_per_μm_eV": 3.7, "onset_above_band_gap_eV": 0.22, "onset_of_direct_absorption_at_10_per_μm_eV": 4.09, "direct_absorption_at_589_nm_per_μm": 0, "efficiency_of_an_ideal_solar_cell_0.5_μm_thick_by_direct_absorption_percent": 0.7}, "ground_state": {"method": "r²SCAN+U", "program": "dft", "energy_above_hull_meV_per_atom": 38, "magnetic_order": "antiferromagnetic"}, "notes_on_the_results": {"notes": ["Every transition is moved up by 1.02 eV, which makes the least direct gap 3.53 eV, as in HSE06. The band gap in HSE06 is 3.48 eV, and without phonons nothing is absorbed between the two.", "The transition across r²SCAN+U's least direct gap is forbidden or nearly so: its Kane energy 2|p|²/m is under 0.01 eV. No transition at that point up to 3.0 eV higher has a mean Kane energy of 1 eV.", "The polarisations' onsets lie close together: their spread, from where one reaches 1 per μm to where all do, is 0.04 eV.", "Up to 11 eV, the mean ε₂, smoothed by 0.1 eV, has peaks of 3.6 at 4.6 eV and 5.4 at 5.8 eV.", "The remaining notes are on the crystal's structure and ground state.", "Another structure of this formula, one from the Materials Project in space group Pna2_1, lies 17 meV per atom below the crystal."]}, "run_times": {"this_property": ["HSE06 single point with band energies (20 atoms, 49 k-points, bands at 6 k-points, spin-polarised): 27 s on 16 vCPUs (AMD EPYC).", "r²SCAN+U single point with independent-particle optics (20 atoms, 256 k-points, 142 bands, k·p interpolation between the k-points, spin-polarised): 41 s on 16 vCPUs (AMD EPYC).", "r²SCAN+U single point with independent-particle optics (20 atoms, 256 k-points, 1 k-point for the optics, 49 empty bands, spin-polarised): 17 s on 16 vCPUs (AMD EPYC).", "Together these used 23 vCPU-minutes."]}}